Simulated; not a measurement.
{"formula": "Ba2TiS4", "space_group": "Pnma", "property": "phonon spectrum", "method": {"name": "harmonic phonons by finite displacements in r²SCAN+rVV10", "program": "The DFT code for the forces and phonopy 4.13 for the interpolation, with our own scripts for the force constants and sums", "known_error": "In our tests of r²SCAN on insulators without moments, the highest optical frequency at Γ, without any longitudinal shift, was typically 1.3% from the measured one (91 crystals) and the entropy at 298 K 1.2% (62), with nine in ten within about 6 and 4%, but one soft polar mode was 30% too low."}, "notes": ["The force constants are from frozen waves at 8 distinct wavevectors, on a superlattice that is at least 13 Å across.", "The LO–TO splitting is from Born charges and ε∞ found by perturbation theory with r²SCAN.", "The optical frequencies at Γ are without the shift of the longitudinal modes.", "The sums over the modes are given whether or not the crystal survives to each temperature, and leave out anharmonicity and thermal expansion.", "An instability between the calculated wavevectors could be missed, as could a weak one to a uniform strain.", "The Debye temperature is that of a Debye spectrum with the same mean frequency, and can lie far from the usual one, which rests on the sound waves.", "The dispersion's lines are in the reciprocal axes of the conventional cell, and run from Γ up to the wave that doubles the primitive cell. A point with * is interpolated, which is least sure for the lowest branches, and can make a real mode imaginary. At ζ = 0 the longitudinal modes have their shift for that direction.", "Wavevectors q are in the reciprocal axes of the conventional cell.", "The remaining notes are on the crystal's structure and ground state.", "The gap in r²SCAN+rVV10 is typically 20 to 30% too narrow, by our tests."], "caution": "The crystal's structure or ground state is in some doubt; see the notes after the results.", "structure": {"cell": {"a": 9.083, "b": 6.815, "c": 12.329}, "sites": [["Ba", "4c", 0.0246, 0.25, 0.1734], ["Ba", "4c", 0.367, 0.25, 0.9168], ["Ti", "4c", 0.2721, 0.25, 0.5737], ["S", "4c", 0.0187, 0.25, 0.9067], ["S", "4c", 0.1927, 0.25, 0.4009], ["S", "8d", 0.1672, 0.5096, 0.6503]], "relaxed_in": "r²SCAN+rVV10", "starting_structure": "a measured one from the Crystallography Open Database"}, "values": {"has_imaginary_modes": false, "highest_frequency_cm-1": 505, "optical_frequencies_at_gamma_cm-1": [33, 38, 39, 39, 42, 43, 49, 51, 54, 55, 59, 60, 64, 65, 67, 68, 74, 78, 81, 83, 84, 86, 86, 90, 97, 99, 102, 103, 103, 107, 111, 114, 114, 117, 119, 120, 123, 127, 127, 132, 135, 142, 145, 146, 153, 156, 156, 163, 170, 174, 178, 181, 186, 186, 186, 189, 192, 194, 198, 202, 205, 219, 221, 221, 224, 405, 406, 406, 409, 446, 453, 459, 461, 461, 461, 462, 462, 480, 483, 490, 494], "highest_longitudinal_frequency_at_gamma_cm-1": 505, "frequencies_at_zone_boundary_cm-1": {"q = (0, 0, 1/2)": [22, 22, 27, 27, 35, 35, 43, 43, 50, 50, 54, 54, 60, 60, 68, 68, 70, 70, 71, 71, 73, 73, 83, 83, 84, 84, 84, 84, 102, 102, 102, 102, 112, 112, 118, 118, 118, 118, 120, 120, 124, 124, 140, 140, 148, 148, 156, 156, 158, 158, 167, 167, 175, 175, 184, 184, 188, 188, 190, 190, 195, 195, 204, 204, 220, 220, 223, 223, 405, 405, 408, 408, 449, 449, 460, 460, 462, 462, 468, 468, 486, 486, 495, 495], "q = (0, 1/2, 1/2)": [26, 26, 28, 28, 52, 52, 58, 58, 59, 59, 63, 63, 63, 63, 69, 69, 73, 73, 75, 75, 83, 83, 86, 86, 92, 92, 99, 99, 99, 99, 103, 103, 113, 113, 113, 113, 127, 127, 134, 134, 136, 136, 144, 144, 151, 151, 153, 153, 165, 165, 165, 165, 177, 177, 178, 178, 185, 185, 193, 193, 194, 194, 203, 203, 210, 210, 216, 216, 402, 402, 403, 403, 449, 449, 456, 456, 467, 467, 474, 474, 482, 482, 498, 498], "q = (0, 1/2, 0)": [27, 27, 35, 35, 52, 52, 57, 57, 60, 60, 61, 61, 65, 65, 68, 68, 69, 69, 76, 76, 81, 81, 87, 87, 94, 94, 95, 95, 101, 101, 110, 110, 114, 114, 123, 123, 124, 124, 125, 125, 139, 139, 142, 142, 150, 150, 151, 151, 163, 163, 167, 167, 177, 177, 184, 184, 186, 186, 190, 190, 193, 193, 204, 204, 213, 213, 213, 213, 402, 402, 403, 403, 451, 451, 454, 454, 467, 467, 474, 474, 482, 482, 498, 498], "q = (1/2, 1/2, 1/2)": [32, 32, 32, 32, 56, 56, 56, 56, 62, 62, 62, 62, 73, 73, 73, 73, 79, 79, 79, 79, 87, 87, 87, 87, 95, 95, 95, 95, 99, 99, 99, 99, 116, 116, 116, 116, 126, 126, 126, 126, 137, 137, 137, 137, 153, 153, 153, 153, 173, 173, 173, 173, 179, 179, 179, 179, 188, 188, 188, 188, 195, 195, 195, 195, 205, 205, 205, 205, 405, 405, 405, 405, 451, 451, 451, 451, 472, 472, 472, 472, 490, 490, 490, 490], "q = (1/2, 0, 0)": [34, 34, 35, 35, 45, 45, 45, 45, 54, 54, 58, 58, 66, 66, 69, 69, 71, 71, 76, 76, 78, 78, 84, 84, 88, 88, 92, 92, 100, 100, 102, 102, 110, 110, 111, 111, 118, 118, 120, 120, 123, 123, 132, 132, 147, 147, 157, 157, 161, 161, 165, 165, 181, 181, 182, 182, 188, 188, 190, 190, 195, 195, 200, 200, 216, 216, 221, 221, 406, 406, 412, 412, 452, 452, 460, 460, 462, 462, 464, 464, 489, 489, 498, 498], "q = (1/2, 0, 1/2)": [34, 34, 38, 38, 42, 42, 48, 48, 56, 56, 57, 57, 65, 65, 70, 70, 72, 72, 78, 78, 80, 80, 83, 83, 86, 86, 94, 94, 98, 98, 99, 99, 111, 111, 111, 111, 117, 117, 122, 122, 126, 126, 129, 129, 149, 149, 152, 152, 158, 158, 165, 165, 182, 182, 186, 186, 186, 186, 190, 190, 198, 198, 200, 200, 216, 216, 219, 219, 407, 407, 412, 412, 454, 454, 460, 460, 462, 462, 462, 462, 492, 492, 495, 495], "q = (1/2, 1/2, 0)": [36, 36, 36, 36, 56, 56, 56, 56, 59, 59, 59, 59, 74, 74, 74, 74, 80, 80, 80, 80, 88, 88, 88, 88, 93, 93, 93, 93, 101, 101, 101, 101, 117, 117, 117, 117, 121, 121, 121, 121, 140, 140, 140, 140, 153, 153, 153, 153, 176, 176, 176, 176, 177, 177, 177, 177, 188, 188, 188, 188, 197, 197, 197, 197, 204, 204, 204, 204, 405, 405, 405, 405, 451, 451, 451, 451, 472, 472, 472, 472, 490, 490, 490, 490]}, "dispersion_cm-1": {"(ζ, 0, 0)": {"ζ = 0": [0, 0, 0, 33, 38, 39, 39, 43, 44, 49, 51, 54, 55, 59, 61, 64, 65, 67, 68, 74, 78, 81, 83, 83, 86, 86, 92, 97, 99, 102, 103, 103, 107, 111, 114, 114, 117, 119, 120, 126, 127, 127, 132, 136, 142, 146, 153, 155, 156, 163, 170, 174, 178, 178, 181, 186, 186, 186, 189, 194, 194, 198, 202, 205, 219, 221, 224, 226, 405, 406, 408, 409, 446, 453, 459, 461, 461, 461, 462, 480, 483, 487, 490, 505], "ζ = 1/4*": [20, 21, 35, 38, 41, 44, 44, 48, 48, 53, 53, 54, 60, 60, 62, 63, 68, 69, 71, 75, 77, 81, 81, 86, 87, 87, 92, 97, 97, 99, 100, 102, 108, 110, 113, 116, 118, 119, 120, 121, 124, 127, 131, 133, 145, 148, 156, 156, 157, 163, 168, 170, 177, 181, 181, 183, 186, 189, 190, 192, 193, 198, 202, 202, 217, 220, 221, 225, 405, 406, 410, 411, 448, 454, 459, 460, 460, 462, 462, 473, 486, 489, 492, 503], "ζ = 1/2": [34, 34, 35, 35, 45, 45, 45, 45, 54, 54, 58, 58, 66, 66, 69, 69, 71, 71, 76, 76, 78, 78, 84, 84, 88, 88, 92, 92, 100, 100, 102, 102, 110, 110, 111, 111, 118, 118, 120, 120, 123, 123, 132, 132, 147, 147, 157, 157, 161, 161, 165, 165, 181, 181, 182, 182, 188, 188, 190, 190, 195, 195, 200, 200, 216, 216, 221, 221, 406, 406, 412, 412, 452, 452, 460, 460, 462, 462, 464, 464, 489, 489, 498, 498]}, "(0, ζ, 0)": {"ζ = 0": [0, 0, 0, 33, 38, 39, 39, 42, 43, 49, 51, 54, 55, 61, 61, 64, 67, 68, 74, 74, 78, 83, 83, 86, 86, 90, 94, 97, 99, 102, 103, 103, 107, 111, 114, 117, 119, 120, 123, 127, 127, 132, 135, 142, 145, 145, 146, 153, 155, 159, 163, 170, 174, 178, 181, 186, 186, 187, 189, 192, 194, 198, 202, 205, 219, 221, 221, 224, 405, 406, 406, 409, 446, 453, 459, 461, 461, 462, 462, 480, 483, 490, 494, 495], "ζ = 1/4*": [18, 28, 32, 33, 35, 41, 46, 51, 54, 57, 57, 61, 62, 62, 70, 71, 71, 71, 72, 75, 80, 83, 83, 85, 86, 88, 91, 96, 105, 106, 106, 109, 112, 117, 120, 120, 121, 122, 126, 127, 127, 130, 131, 142, 143, 144, 147, 149, 161, 162, 163, 169, 177, 177, 187, 188, 188, 189, 191, 193, 195, 196, 199, 203, 214, 216, 216, 221, 403, 404, 405, 407, 447, 452, 457, 458, 463, 466, 471, 475, 483, 484, 496, 497], "ζ = 1/2": [27, 27, 35, 35, 52, 52, 57, 57, 60, 60, 61, 61, 65, 65, 68, 68, 69, 69, 76, 76, 81, 81, 87, 87, 94, 94, 95, 95, 101, 101, 110, 110, 114, 114, 123, 123, 124, 124, 125, 125, 139, 139, 142, 142, 150, 150, 151, 151, 163, 163, 167, 167, 177, 177, 184, 184, 186, 186, 190, 190, 193, 193, 204, 204, 213, 213, 213, 213, 402, 402, 403, 403, 451, 451, 454, 454, 467, 467, 474, 474, 482, 482, 498, 498]}, "(0, 0, ζ)": {"ζ = 0": [0, 0, 0, 33, 39, 39, 39, 42, 43, 49, 51, 54, 55, 59, 64, 65, 67, 67, 68, 74, 78, 81, 83, 83, 86, 86, 90, 97, 99, 102, 103, 105, 107, 111, 114, 114, 117, 120, 122, 123, 127, 132, 135, 139, 145, 146, 153, 155, 156, 163, 165, 170, 174, 178, 181, 186, 186, 186, 189, 192, 194, 199, 202, 205, 219, 221, 221, 224, 405, 406, 406, 410, 446, 453, 459, 461, 461, 462, 462, 475, 480, 490, 494, 495], "ζ = 1/4*": [10, 15, 23, 33, 34, 38, 38, 43, 47, 50, 53, 55, 57, 60, 63, 65, 68, 69, 69, 73, 80, 81, 81, 83, 83, 85, 87, 93, 100, 101, 103, 103, 111, 111, 113, 115, 116, 119, 122, 122, 125, 129, 139, 140, 146, 147, 154, 156, 156, 163, 165, 169, 174, 177, 182, 185, 187, 187, 189, 193, 194, 197, 203, 205, 219, 221, 222, 224, 405, 405, 407, 410, 447, 451, 459, 460, 462, 462, 464, 472, 482, 489, 494, 495], "ζ = 1/2": [22, 22, 27, 27, 35, 35, 43, 43, 50, 50, 54, 54, 60, 60, 68, 68, 70, 70, 71, 71, 73, 73, 83, 83, 84, 84, 84, 84, 102, 102, 102, 102, 112, 112, 118, 118, 118, 118, 120, 120, 124, 124, 140, 140, 148, 148, 156, 156, 158, 158, 167, 167, 175, 175, 184, 184, 188, 188, 190, 190, 195, 195, 204, 204, 220, 220, 223, 223, 405, 405, 408, 408, 449, 449, 460, 460, 462, 462, 468, 468, 486, 486, 495, 495]}}, "density_of_states": {"bin_width_cm-1": 40, "percent_of_modes": [5, 19, 20, 14, 17, 6, 0, 0, 0, 0, 5, 10, 5]}, "mean_frequency_cm-1": 183, "mean_frequency_by_element_cm-1": {"Ba": 77, "Ti": 305, "S": 205}, "debye_temperature_of_the_mean_frequency_K": 351, "widest_gap_cm-1": 176, "branch_groups": [{"branches": 68, "range_cm-1": [0, 226], "kinetic_energy_percent": {"S": 56, "Ba": 35}}, {"branches": 4, "range_cm-1": [402, 412], "kinetic_energy_percent": {"S": 96}}, {"branches": 12, "range_cm-1": [446, 505], "kinetic_energy_percent": {"S": 52, "Ti": 48}}], "zero_point_energy_meV_per_atom": 34.0, "vibrational_free_energy_meV_per_atom": {"50 K": 33, "100 K": 28, "200 K": 5, "298 K": -27, "600 K": -169, "1000 K": -416}, "vibrational_entropy_J_per_K_mol_atoms": {"50 K": 5.8, "100 K": 14.6, "200 K": 27.4, "298 K": 36.2, "600 K": 52.7, "1000 K": 65.3}, "isochoric_heat_capacity_J_per_K_mol_atoms": {"50 K": 9.3, "100 K": 15.9, "200 K": 20.9, "298 K": 22.8, "600 K": 24.3, "1000 K": 24.7}, "isochoric_specific_heat_at_298_K_J_per_g_K": 0.354, "mean_on_site_force_constant_N_per_m": {"Ba": 58, "Ti": 339, "S": 113}, "rms_displacement_along_one_axis_at_298_K_Å": {"Ba": 0.129, "Ti": 0.095, "S": 0.139}, "rms_displacement_along_one_axis_at_0_K_Å": {"Ba": 0.044, "Ti": 0.043, "S": 0.062}, "rms_displacement_by_axis_at_298_K_Å": {"Ba": {"a": 0.105, "b": 0.131, "c": 0.148}, "Ti": {"a": 0.091, "b": 0.096, "c": 0.098}, "S": {"a": 0.121, "b": 0.146, "c": 0.148}}}, "ground_state": {"method": "r²SCAN+rVV10", "program": "dft", "energy_above_hull_meV_per_atom": 0, "magnetic_order": "none"}, "notes_on_the_results": {"notes": ["The zone's boundary is listed only where a wave doubles the cell. The softest mode there has 61% of its kinetic energy on Ba and 30% on S, and moves the atoms mostly along b.", "The remaining notes are on the crystal's structure and ground state.", "Learned potentials relaxed some other structures of this formula and put them higher, and DFT didn't calculate them, so one may still be lower."]}, "run_times": {"this_property": ["r²SCAN+rVV10 single point, 110 runs: from 21 s (28 atoms, 32 k-points) to 64 s (56 atoms, 16 k-points) on 16 vCPUs (AMD EPYC), summing to 79 min.", "r²SCAN DFPT permittivity and Born charges with their ground state (28 atoms, 24 k-points, further k-points of its own for the field's response): 65 s on 16 vCPUs (AMD EPYC).", "phonopy, phonon spectrum and thermal properties from given force constants (28 atoms): 8 s on 4 vCPUs (Intel Xeon).", "phonopy, phonon density of states from given force constants (28 atoms): 2 s on 4 vCPUs (Intel Xeon).", "phonopy, phonon dispersion from given force constants (28 atoms): 2 s on 4 vCPUs (Intel Xeon).", "Together these used 21 vCPU-hours."]}}